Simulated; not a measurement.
{"formula": "Ca2PdGa10", "space_group": "I4/mmm", "property": "optical response and colour of a metal", "method": {"name": "r²SCAN", "program": "dft", "known_error": "In our tests on 21 metals, its reflectance near 633 nm missed the measured one by 4 percentage points in the median, but by 19 to 28 in copper, TiN and AuAl₂, and in an earlier test by 38 in VN."}, "notes": ["The spectrum is that of independent particles, without local fields or spin–orbit coupling. The free electrons' damping isn't calculated, but taken as 0.1 eV. The transitions between bands are smeared by 0.1 eV, and their lifetimes, which would smooth peaks and dips, are left out.", "A reflectance is a flat surface's at normal incidence, and the colour is that of its mirror reflection in daylight. They and ε are means over polarisations. The film is free-standing and has that mean ε, and the sunlight is AM1.5G. The sphere is far smaller than the wavelength, and a value for a range is a mean over photon energy. The dip is the lowest clear local minimum from 390 to 750 nm, and its place is only rough.", "The lowest plasmon is taken as the first energy at which ε₁ rises through zero with an ε₂ under 2, or under 5 if that zero is sharp. The strongest peak of energy loss can lie far higher. Over 8 eV ε₁ often grazes zero, so the plasmon can be many eV wide, and another zero could have counted. Its energy hasn't been tested against measurement."], "values": {"unscreened_plasma_energy_of_free_electrons_eV": 5.24, "least_unscreened_plasma_energy_over_polarisations_eV": 3.29, "polarisation_of_plasmon_and_onset": "across c", "lowest_plasmon_eV": 13.8, "interband_onset_eV": null, "reflectance_percent": {"450 nm": 60, "550 nm": 62, "633 nm": 60, "650 nm": 58}, "permittivity_at_633_nm": {"ε1": 3.4, "ε2": 30}, "dip_in_reflectance": {"wavelength_nm": 740, "reflectance_percent": 54}, "interband_ε2": {"0.5 eV": 63, "0.75 eV": 44, "1 eV": 26, "1.25 eV": 22, "1.5 eV": 20, "2 eV": 30, "3 eV": 20, "5 eV": 5.5}, "colour_CIELAB": {"L*": 83, "a*": -2, "b*": 1, "C*": 2}, "sunlight_absorbed_by_an_opaque_piece_percent": 36, "daylight_through_a_10_nm_film_percent": 15, "width_of_hyperbolic_range_eV": 0.0, "absorption_of_a_small_sphere_in_water_um2_per_um3": {"400 to 700 nm": 11, "700 to 1350 nm": 5.3}, "mean_interband_ε2_from_800_to_2500_nm": 32}, "structure": {"cell": {"a": 4.286, "c": 27.15}, "sites": [["Ca", "4e", 0, 0, 0.1443], ["Pd", "2a", 0, 0, 0], ["Ga", "4d", 0, 0.5, 0.25], ["Ga", "4e", 0, 0, 0.3042], ["Ga", "4e", 0, 0, 0.3941], ["Ga", "8g", 0, 0.5, 0.0517]], "relaxed_in": "r²SCAN", "starting_structure": "a calculated one, made by putting other elements into a structure from the Materials Project or the Crystallography Open Database and relaxing it with the learned potential PET-OMat"}, "ground_state": {"method": "r²SCAN", "program": "dft", "energy_above_hull_meV_per_atom": 0, "magnetic_order": "none"}, "notes_on_the_results": {"notes": ["The free electrons' plasma energy is 5.24 eV (6.0 across c and 3.3 along c). The plasmon is given for light polarised across c, where the crystal conducts best. That polarisation's ε₁ first rises through zero at 1.69 eV, but with an ε₂ of 22 that is too damped to count as a plasmon. The lowest zero that is sharp, or has little loss, is the plasmon at 13.80 eV.", "Up to 8 eV, the mean ε₂ of the transitions between bands has a local peak of 30 at 2.0 eV. For light polarised across c, the ε₂ of the transitions between bands is already over 1 at 0.3 eV, the lowest energy that is looked at, so no onset is given. A clear window, in which it stays under 1 just above the plasmon, is looked for only where the plasmon lies under 5 eV.", "At 633 nm, by axis, ε is −2.2 + 30i across c and 14 + 32i along c. Depending on the polarisation, it reflects 61% across c and 57% along c, a contrast of 5 points by the unrounded values.", "The absorption of a small sphere of it in water has no strong, clear peak between 0.5 and 5 eV, but rises to 81 μm² per μm³ by 5 eV. The sphere's plasmon needs ε₁ near −3.5 and a small ε₂.", "From 1.21 eV to 1.68 eV, ε₁ is negative for one polarisation and positive for another, and that is the widest of several such stretches. But to count as hyperbolic it has to be larger in size than ε₂ in both, and no such range is 0.05 eV wide. Within that stretch it comes nearest at 1.39 eV, where ε is −10 + 23i across c and 7.9 + 18i along c."]}, "run_times": {"this_property": ["r²SCAN single point with independent-particle optics (13 atoms, 256 k-points, 128-point k-mesh for the optics, 173 bands, k·p interpolation between the k-points): 1.9 min on 4 vCPUs (AMD EPYC)."]}}